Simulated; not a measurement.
{"formula": "KMo2(P2O7)2", "space_group": "P-1", "property": "effective masses", "method": {"name": "r²SCAN+U without spin–orbit coupling or phonons, as the bare bands' conductivity masses, averaged over each edge's carriers at 300 K", "program": "The DFT code and BoltzTraP2 26.3.1"}, "notes": ["A carrier's mass is the harmonic mean over directions.", "The distance to the next band is the least at one k-point, among the states within 0.1 eV of the edge.", "The moments are held in their order, which a real crystal may have lost at 300 K. Another order, even of nearly the same energy, can halve or double a heavy mass.", "Values are capped at 50 mₑ. A heavier mass is only rough, and the interpolation's noise can make it far too light.", "These masses can depend strongly on the U, and with the same U two codes differed by a quarter in one of our tests. Real carriers in such a crystal may hop as small polarons, which are left out.", "The remaining notes are on the crystal's structure and ground state.", "The gap in r²SCAN+U may be too narrow, but a U on Mo or W can also open a gap in a crystal that is really a metal.", "r²SCAN+U can choose the wrong magnetic order, or give one to a crystal that really has none."], "caution": "Some of these results are doubtful; see the notes after them.", "structure": {"cell": {"a": 4.924, "b": 7.329, "c": 8.145, "alpha": 90.33, "beta": 93.07, "gamma": 105.04}, "sites": [["K", "1a", 0, 0, 0], ["Mo", "1b", 0, 0, 0.5], ["Mo", "1e", 0.5, 0.5, 0], ["P", "2i", 0.0108, 0.6135, 0.7497], ["P", "2i", 0.373, 0.7615, 0.3015], ["O", "2i", 0.0897, 0.7895, 0.6535], ["O", "2i", 0.1475, 0.3539, 0.0981], ["O", "2i", 0.1759, 0.8898, 0.2999], ["O", "2i", 0.1961, 0.5519, 0.3554], ["O", "2i", 0.2697, 0.5461, 0.8038], ["O", "2i", 0.3864, 0.1893, 0.5725], ["O", "2i", 0.4554, 0.74, 0.1238]], "relaxed_in": "r²SCAN+U (U = 2.7 eV on Mo)", "starting_structure": "a calculated one from the Materials Project"}, "values": {"electron_mass_mₑ": 7.5, "electron_masses_by_direction_mₑ": {"along a": 2.6, "at 9° from [01−1]": "over 50", "at 15° from [011]": "over 50"}, "electron_density_of_states_mass_mₑ": 7.5, "effective_density_of_conduction_states_at_300_K_per_cm3": 5.1e+20, "distance_to_the_next_conduction_band_of_its_spin_eV": 1.14, "hole_mass_mₑ": 7.9, "hole_masses_by_direction_mₑ": {"along a": 2.8, "at 13° from [011]": 49, "at 11° from [01−1]": "over 50"}, "hole_density_of_states_mass_mₑ": 6.8, "effective_density_of_valence_states_at_300_K_per_cm3": 4.5e+20, "distance_to_the_next_valence_band_of_its_spin_eV": 0.27}, "ground_state": {"method": "r²SCAN+U", "program": "dft", "energy_above_hull_meV_per_atom": 0, "magnetic_order": "antiferromagnetic"}, "notes_on_the_results": {"notes": ["Electrons: 2.59 mₑ along a, 77 at 9° from [01−1] and 9300 at 15° from [011], with a harmonic mean of 7.52. Their density-of-states mass, with all bands and valleys, is 7.45 mₑ. At the edge's own wavevector, the next band of its spin lies 1.17 eV higher. Among the states within 0.1 eV of the edge, that vertical distance falls to about 1.14 eV.", "Holes: 2.77 mₑ along a, 49.3 at 13° from [011] and 1400 at 11° from [01−1], with a harmonic mean of 7.86. Their density-of-states mass, with all bands and valleys, is 6.80 mₑ. At the edge's own wavevector, the next band of its spin lies 0.43 eV lower. Among the states within 0.1 eV of the edge, that vertical distance falls to about 0.27 eV.", "The magnetic cell is twice as large as the crystal's primitive cell. That folds the bands, so the next band can be the same one, brought from another wavevector."], "on_the_method": {"known_error": "We have no test on magnets or on bands as narrow as its electrons' and holes', whose masses depend strongly on the functional and the U, and whose real carriers often hop as small polarons."}}, "run_times": {"this_property": ["r²SCAN+U single point with band energies, 4 runs (42 atoms, 72 k-points, spin-polarised): from 2.4 min (bands at 55 k-points) to 8.5 min (bands at 320 k-points) on 16 vCPUs (Intel Xeon), summing to 17 min.", "BoltzTraP2, band interpolation and Boltzmann transport (42 atoms, 8 bands, 308 irreducible k-points): 3 s on 4 vCPUs (AMD EPYC).", "Together these used 4.6 vCPU-hours."]}}